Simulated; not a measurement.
{"formula": "KSnO2", "space_group": "P-1", "property": "spin–orbit splittings at the band edges", "method": {"name": "r²SCAN with spin–orbit coupling", "program": "dft", "known_error": "In our tests on 11 semiconductors with no atom heavier than tellurium, r²SCAN's split-off energies were typically 5% under the measured ones (in Carrier and Wei, arXiv:cond-mat/0403409), while its gaps are usually too narrow, and its spin splittings have had only one test against measurement (Sakano et al., arXiv:1205.3005)."}, "notes": ["The bands, and so the gap, were made self-consistent with spin–orbit coupling, with no atom moved.", "The crystal has an inversion, which with time reversal keeps every level twofold, so no band's spins are split.", "Coordinates of k are in the reciprocal axes of the conventional cell.", "The remaining notes are on the crystal's structure and ground state.", "The gap in r²SCAN is typically 20 to 30% too narrow, by our tests."], "structure": {"cell": {"a": 6.613, "b": 6.667, "c": 7.408, "alpha": 96.63, "beta": 115.55, "gamma": 101.63}, "sites": [["K", "2i", 0.2273, 0.0191, 0.2356], ["K", "2i", 0.258, 0.554, 0.5145], ["Sn", "2i", 0.2385, 0.509, 0.0006], ["Sn", "2i", 0.2935, 0.1105, 0.7617], ["O", "2i", 0.0169, 0.3309, 0.0911], ["O", "2i", 0.0887, 0.3106, 0.7173], ["O", "2i", 0.4533, 0.7073, 0.2888], ["O", "2i", 0.4806, 0.3092, 0.0585]], "relaxed_in": "r²SCAN", "starting_structure": "a calculated one from the Materials Project"}, "values": {"r²SCAN_gap_without_the_coupling_eV": 2.98, "r²SCAN_gap_with_the_coupling_eV": 2.99, "valence_top_at": "zone-boundary point k = (0, 0.5, −0.5)", "conduction_bottom_at": "zone-boundary point k = (0, 0.5, 0)", "valence_spin_splitting_meV": 0, "valence_spin_splitting_coefficient_α_eV_Å": 0, "conduction_spin_splitting_meV": 0, "conduction_spin_splitting_coefficient_α_eV_Å": 0}, "ground_state": {"method": "r²SCAN", "program": "dft", "energy_above_hull_meV_per_atom": 26, "magnetic_order": "none"}, "notes_on_the_results": {"notes": ["Without the coupling, neither edge is a threefold level that lies clear of the other bands, so no split-off energy is given."]}, "run_times": {"this_property": ["r²SCAN+SOC single point with band energies (16 atoms, 36 k-points, with a search for the band edges over many further k-points): 17 s on 16 vCPUs (Intel Xeon)."]}}